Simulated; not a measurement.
{"material": "amorphous Ga₅₅Zn₄₅ oxide", "family": "amorphous oxide semiconductors", "design": {"base": "Ga", "second": "Zn", "second_percent": 45, "third": null, "third_percent": 0, "fourth": null, "fourth_percent": 0}, "nominal_atomic_percent": {"Ga": 24.18, "O": 56.04, "Zn": 19.78}, "method": "One cell of this glass, which learned potentials quenched from the melt and DFT then relaxed. One cell's values scatter about the glass's. Springs kept the hot anions from pairing. So fast a quench leaves more disorder than a real glass has, and the composition may really crystallise or unmix. VASP then calculated the cells in r²SCAN+rVV10 at one k-point, without spin. A cell counts as relaxed if no force is over 0.15 eV/Å. A learned potential proposes how the ions follow a strain or a field, and directions in which it slides are pinned. That can leave one cell's modulus a fifth too high. The moduli are Voigt's averages, an upper bound. Neighbours are counted within 1.32 times the cation's usual distance to its three nearest anions, and their means are over the cations. The mean bond length averages each kind of bond's median. The formation energy is from the elements' crystals and molecules, whose runs had their own cutoff and k-meshes, with no correction. The electrons' responses are plain r²SCAN's. ε∞ is from our DFT code, by perturbation theory on a 3×3×3 mesh, with the cells as VASP had relaxed them. The ions' part of κ is VASP's, with Born charges from a finite field at one k-point. The spectrum is VASP's, of independent electrons on a 3×3×3 mesh, with the empty bands raised by HSE06's shift. Tauc's line is fitted where α is 30,000 to 200,000 per cm, and no gap is given where it ends well below the cells' lowest transitions. The index is at 633 nm, from our DFT code's ε∞, with that spectrum's dispersion.", "check_against_measurements": {"summary": "Against measurements on dense films and bulk glasses of oxides and oxynitrides, this method's mean error, and its root-mean-square error in a change, were: density 1% low and 5% (45 cases); Young's modulus 18% low and 21% (29 cases); index 1% high and 3% (34 cases); dielectric constant κ 3% low and 37% (76 cases); Tauc gap 13% low and 23% (31 cases, and 1 with no value). Over amorphous materials of all sorts, they were 1% high and 2% for 50 bond lengths, and 1% high and 13% for 53 coordination numbers. No formation energy or thermal conductivity was compared. Those cases had ε∞ from VASP's finite field at one k-point, so the index and κ with our DFT code's ε∞ haven't been compared with measurements.", "properties": {"density": {"bar": "met", "least_change_taken_as_resolved": "12%"}, "Young's modulus": {"bar": "missed, with an error in a change of 21% (23% among films), against a bar of 11% and 64% for predicting no change", "least_change_taken_as_resolved": "26%"}, "refractive index": {"bar": "missed, with an error in a change of 4.1% among films, against a bar of 3.5% and 19% for predicting no change", "least_change_taken_as_resolved": "7%"}, "dielectric constant κ": {"bar": "missed, with an error in a change of 37% (45% among films), against a bar of 15% and 90% for predicting no change", "least_change_taken_as_resolved": "57%"}, "mean bond length": {"bar": "missed, with an error in a change of 2.7% among films, against a bar of 2% and 22% for predicting no change", "least_change_taken_as_resolved": "4%"}, "mean coordination number": {"bar": "missed, with an error in a change of 13% (15% among films), against a bar of 10% and 69% for predicting no change", "least_change_taken_as_resolved": "17%"}}}, "atoms_in_the_cell": {"Ga": 24, "O": 55, "Zn": 19}, "density_g_per_cm3": 5.571, "youngs_modulus_gpa": 108.219, "mean_coordination": 4.488, "mean_bond_length_angstrom": 1.938, "formation_energy_ev_per_atom": -1.831, "static_dielectric_constant": 13.748, "refractive_index": 2.02, "bulk_modulus_gpa": 103.193, "shear_modulus_gpa": 40.831, "electronic_dielectric_constant": 3.928, "hse06_gap_between_levels_at_gamma_ev": 2.921, "failures": [], "structure_from_the_learned_potential": {"cubic_cell_side_angstrom": 10.468, "positions_angstrom": {"Ga": [[4.596, 10.058, 3.305], [9.879, 6.236, 4.724], [1.355, 1.243, 6.032], [5.782, 2.54, 3.1], [3.182, 1.903, 1.394], [4.337, 6.964, 6.544], [1.55, 8.515, 5.95], [1.253, 4.677, 6.998], [9.094, 9.098, 5.536], [5.085, 0.142, 10.264], [6.626, 9.445, 7.628], [7.192, 5.316, 2.718], [9.149, 2.425, 3.277], [8.27, 10.314, 10.267], [7.831, 4.64, 8.813], [7.731, 2.763, 0.574], [5.024, 7.563, 2.078], [1.191, 7.024, 9.631], [9.869, 5.425, 1.589], [3.97, 4.798, 8.393], [6.954, 6.522, 5.86], [7.646, 7.466, 0.011], [4.486, 7.704, 9.523], [4.004, 10.147, 6.918]], "O": [[8.265, 8.972, 1.12], [1.608, 10.132, 5.081], [6.783, 1.055, 10.284], [1.308, 3.42, 8.523], [9.777, 0.741, 9.725], [7.212, 3.473, 2.3], [4.598, 2.966, 1.781], [3.08, 5.217, 6.777], [9.904, 4.089, 2.841], [9.069, 3.731, 10.136], [8.311, 6.411, 9.141], [8.808, 1.515, 1.668], [8.758, 7.297, 5.923], [4.455, 3.096, 7.841], [5.708, 0.669, 7.327], [7.279, 5.096, 7.033], [4.895, 9.382, 8.821], [6.068, 8.034, 6.608], [9.134, 9.497, 3.779], [4.85, 6.41, 8.286], [1.148, 7.022, 5.048], [7.689, 9.037, 9.06], [0.765, 6.193, 8.018], [3.194, 8.389, 6.787], [2.501, 0.576, 7.486], [0.783, 5.756, 0.468], [5.226, 3.302, 4.641], [0.028, 8.424, 9.505], [8.074, 2.772, 7.831], [3.431, 4.748, 10.113], [10.289, 4.651, 5.7], [8.144, 6.117, 1.367], [4.59, 9.596, 1.236], [5.402, 5.678, 2.359], [0.878, 9.838, 1.67], [5.9, 8.603, 3.307], [1.499, 2.504, 1.033], [3.676, 1.301, 10.157], [7.814, 10.2, 6.253], [10.435, 8.945, 6.841], [3.26, 7.852, 2.637], [6.456, 3.828, 9.92], [2.779, 7.831, 10.128], [6.195, 0.763, 3.272], [5.777, 7.318, 0.335], [0.31, 1.826, 4.029], [10.403, 1.248, 7.194], [4.505, 10.427, 5.155], [3.157, 0.708, 2.789], [8.05, 2.353, 4.805], [2.502, 4.802, 3.382], [10.33, 6.778, 2.891], [2.008, 2.958, 5.824], [7.923, 5.589, 4.359], [5.196, 6.153, 5.174]], "Zn": [[8.701, 1.48, 6.438], [9.569, 7.328, 7.945], [1.941, 6.615, 3.263], [1.156, 3.634, 4.022], [7.438, 9.697, 2.853], [0.291, 10.054, 8.447], [9.965, 8.58, 2.224], [1.306, 0.307, 3.328], [6.205, 2.331, 8.361], [1.598, 4.1, 10.418], [5.02, 4.525, 0.695], [6.276, 0.816, 5.337], [2.829, 2.111, 8.613], [8.276, 4.01, 5.816], [2.602, 9.055, 1.205], [4.293, 4.987, 3.932], [9.949, 2.541, 8.756], [3.882, 3.279, 5.953], [0.179, 1.128, 0.968]]}}, "structure_relaxed_by_dft": {"cubic_cell_side_angstrom": 10.42, "positions_angstrom": {"Ga": [[4.577, 9.998, 3.347], [9.817, 6.181, 4.643], [1.331, 1.238, 5.965], [5.739, 2.527, 3.077], [3.155, 1.874, 1.411], [4.306, 6.912, 6.491], [1.543, 8.422, 5.917], [1.241, 4.667, 6.937], [9.077, 9.07, 5.483], [5.068, 0.145, 10.211], [6.615, 9.429, 7.551], [7.14, 5.312, 2.7], [9.081, 2.372, 3.313], [8.264, 10.265, 10.212], [7.778, 4.65, 8.759], [7.704, 2.74, 0.617], [4.99, 7.546, 2.055], [1.17, 7.007, 9.574], [9.738, 5.215, 1.412], [3.961, 4.785, 8.357], [6.913, 6.514, 5.803], [7.605, 7.437, 10.411], [4.463, 7.671, 9.444], [3.982, 10.085, 6.94]], "O": [[8.216, 8.923, 1.109], [1.639, 10.051, 5.063], [6.765, 1.068, 10.235], [1.319, 3.45, 8.508], [9.755, 0.778, 9.688], [7.188, 3.456, 2.323], [4.573, 2.954, 1.751], [3.081, 5.204, 6.728], [9.851, 4.014, 2.833], [9.094, 3.799, 10.286], [8.325, 6.381, 9.085], [8.744, 1.445, 1.703], [8.718, 7.272, 5.878], [4.436, 3.078, 7.835], [5.731, 0.729, 7.318], [7.186, 5.076, 6.99], [4.862, 9.362, 8.742], [6.022, 8.022, 6.542], [9.144, 9.443, 3.72], [4.879, 6.372, 8.229], [1.14, 6.946, 4.977], [7.648, 8.996, 9.004], [0.772, 6.205, 7.935], [3.166, 8.325, 6.788], [2.446, 0.543, 7.494], [0.791, 5.747, 0.468], [5.216, 3.273, 4.64], [0.02, 8.43, 9.468], [8.107, 2.829, 7.914], [3.43, 4.793, 10.081], [10.208, 4.605, 5.669], [8.069, 6.088, 1.328], [4.585, 9.544, 1.231], [5.353, 5.657, 2.339], [0.857, 9.764, 1.637], [5.886, 8.548, 3.312], [1.477, 2.502, 1.061], [3.638, 1.284, 10.118], [7.803, 10.178, 6.208], [10.398, 8.923, 6.809], [3.222, 7.805, 2.619], [6.457, 3.823, 9.899], [2.763, 7.816, 10.055], [6.165, 0.753, 3.243], [5.745, 7.283, 0.31], [0.295, 1.759, 4.077], [10.381, 1.283, 7.19], [4.508, 10.402, 5.188], [3.125, 0.679, 2.806], [7.969, 2.308, 4.85], [2.476, 4.738, 3.297], [10.239, 6.652, 2.804], [2.008, 2.958, 5.796], [7.876, 5.549, 4.339], [5.163, 6.127, 5.099]], "Zn": [[8.664, 1.489, 6.502], [9.523, 7.342, 7.874], [1.86, 6.545, 3.125], [1.14, 3.591, 3.978], [7.424, 9.664, 2.838], [0.385, 10.05, 8.402], [9.911, 8.449, 2.153], [1.253, 0.216, 3.319], [6.185, 2.327, 8.398], [1.645, 4.103, 10.417], [5.012, 4.536, 0.691], [6.252, 0.932, 5.329], [2.795, 2.104, 8.576], [8.222, 4.006, 5.79], [2.593, 9.031, 1.176], [4.236, 4.964, 3.886], [9.958, 2.586, 8.787], [3.879, 3.29, 5.942], [0.174, 1.111, 1.001]]}}, "run_times": ["r²SCAN response to a field in our DFT code, 4 runs (98 to 100 atoms): 24 to 26 s each on one H100."]}